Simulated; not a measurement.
{"formula": "Sr2Bi4Sb", "space_group": "Fmmm", "property": "optical response and colour of a metal", "method": {"name": "r²SCAN+rVV10", "program": "dft", "known_error": "In our tests on 21 metals, its reflectance near 633 nm missed the measured one by 4 percentage points in the median, but by 19 to 28 in copper, TiN and AuAl₂, and in an earlier test by 38 in VN."}, "notes": ["The spectrum is that of independent particles, without local fields or spin–orbit coupling. The free electrons' damping isn't calculated, but taken as 0.1 eV. The transitions between bands are smeared by 0.1 eV, and their lifetimes, which would smooth peaks and dips, are left out.", "A reflectance is a flat surface's at normal incidence, and the colour is that of its mirror reflection in daylight. They and ε are means over polarisations. The film is free-standing and has that mean ε, and the sunlight is AM1.5G. The sphere is far smaller than the wavelength, and a value for a range is a mean over photon energy.", "The lowest plasmon is taken as the first energy at which ε₁ rises through zero with an ε₂ under 2, or under 5 if that zero is sharp. The strongest peak of energy loss can lie far higher. Over 8 eV ε₁ often grazes zero, so the plasmon can be many eV wide, and another zero could have counted. Its energy hasn't been tested against measurement."], "values": {"unscreened_plasma_energy_of_free_electrons_eV": 5.88, "least_unscreened_plasma_energy_over_polarisations_eV": 4.86, "polarisation_of_plasmon_and_onset": "along b", "lowest_plasmon_eV": 12.08, "interband_onset_eV": null, "reflectance_percent": {"450 nm": 60, "550 nm": 76, "633 nm": 81, "650 nm": 81}, "permittivity_at_633_nm": {"ε1": -17, "ε2": 8.1}, "interband_ε2": {"0.5 eV": 130, "0.75 eV": 52, "1 eV": 34, "1.25 eV": 24, "1.5 eV": 16, "2 eV": 7.1, "3 eV": 4.4, "5 eV": 5.4}, "plasmonic_quality_−ε1/ε2_at_633_nm": 2.1, "colour_CIELAB": {"L*": 90, "a*": 1, "b*": 13, "C*": 13}, "sunlight_absorbed_by_an_opaque_piece_percent": 22, "daylight_through_a_10_nm_film_percent": 43, "width_of_hyperbolic_range_eV": 0.0, "absorption_of_a_small_sphere_in_water_um2_per_um3": {"400 to 700 nm": 25, "700 to 1350 nm": 2.7}, "mean_interband_ε2_from_800_to_2500_nm": 42}, "structure": {"cell": {"a": 9.545, "b": 9.647, "c": 10.314}, "sites": [["Sr", "8e", 0.25, 0.25, 0], ["Bi", "8c", 0, 0.25, 0.25], ["Bi", "8d", 0.25, 0, 0.25], ["Sb", "4a", 0, 0, 0]], "relaxed_in": "r²SCAN+rVV10", "starting_structure": "a calculated one from the Alexandria database"}, "ground_state": {"method": "r²SCAN+rVV10", "program": "dft", "energy_above_hull_meV_per_atom": 109, "magnetic_order": "none"}, "notes_on_the_results": {"notes": ["The free electrons' plasma energy is 5.88 eV (6.3 along a, 6.3 along b and 4.9 along c). The plasmon is given for light polarised along b, where the crystal conducts best. With the transitions between bands, the lowest plasmon lies at 12.08 eV, where that polarisation's ε₁ rises through zero and ε₂, with the free electrons' part, is 0.63.", "Up to 8 eV, the mean ε₂ of the transitions between bands has a local peak of 6.4 at 3.8 eV. For light polarised along b, the ε₂ of the transitions between bands is already over 1 at 0.3 eV, the lowest energy that is looked at, so no onset is given. A clear window, in which it stays under 1 just above the plasmon, is looked for only where the plasmon lies under 5 eV.", "At 633 nm, by axis, ε is −20 + 7.4i along a, −20 + 7.6i along b and −11 + 9.5i along c. Depending on the polarisation, it reflects 86% along a, 86% along b and 71% along c, a contrast of 15 points.", "The absorption of a small sphere of it in water has no strong, clear peak between 0.5 and 5 eV, but rises to 85 μm² per μm³ by 5 eV. The sphere's plasmon needs ε₁ near −3.5 and a small ε₂.", "From 2.82 eV to 3.81 eV, ε₁ is negative for one polarisation and positive for another. But to count as hyperbolic it has to be larger in size than ε₂ in both, and no such range is 0.05 eV wide. Within that stretch it comes nearest at 3.44 eV, where ε is −3.7 + 3.3i along a, −3.8 + 3.4i along b and 4.6 + 6.8i along c."]}, "run_times": {"this_property": ["r²SCAN+rVV10 single point with independent-particle optics (7 atoms, 245 k-points, 124 bands, k·p interpolation between the k-points): 2.1 min on 4 vCPUs (AMD EPYC)."]}}